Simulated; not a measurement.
{"formula": "Ca4Sb3", "space_group": "Pbam", "property": "Mössbauer parameters", "of": {"nucleus": "121Sb"}, "method": {"name": "r²SCAN+rVV10", "program": "dft", "known_error": "In our tests its isomer shifts missed 16 measured ones by 0.5 mm/s on average, and its quadrupole couplings missed 83 measured ones of various elements, three of them Sb's, by 10% in the median."}, "notes": ["The parameters are for atoms at rest. Velocities are for the γ ray of 37.13 keV. The coupling is eQVzz, for the ground level's tabulated quadrupole moment Q of −543 mb (Stone, IAEA, INDC(NDS)-0833, 2021). A site's number counts its element's sites in the structure's order.", "The isomer shift is against InSb, from the density at the nucleus by a straight line that is fitted to the measured shifts of 16 sites. In our tests that line put InSb itself at +0.47 mm/s, and not at zero. How well it ranks similar crystals hasn't been tested.", "Spin–orbit coupling is left out, which can move the gradients at and beside Sb. In our tests it moved some heavy elements' by next to nothing, and Bi's in Bi₂Se₃ by over half."], "caution": "The crystal's structure or ground state is in some doubt; see the notes after the results.", "structure": {"cell": {"a": 12.188, "b": 12.602, "c": 11.091}, "sites": [["Ca", "4e", 0, 0, 0.1895], ["Ca", "4g", 0.1006, 0.2925, 0], ["Ca", "4g", 0.2245, 0.5772, 0], ["Ca", "4h", 0.1306, 0.1483, 0.5], ["Ca", "8i", 0.0875, 0.7367, 0.2656], ["Ca", "8i", 0.1813, 0.4381, 0.3253], ["Sb", "4f", 0, 0.5, 0.1304], ["Sb", "4g", 0.1374, 0.8548, 0], ["Sb", "4h", 0.0396, 0.6082, 0.5], ["Sb", "4h", 0.1308, 0.8879, 0.5], ["Sb", "8i", 0.1677, 0.1762, 0.2332]], "relaxed_in": "r²SCAN+rVV10", "starting_structure": "a guess, made by putting other elements into another crystal's structure, and relaxing or resizing it with learned potentials"}, "values": {"sites": {"Sb1": {"isomer_shift_mm_per_s": 0.73, "quadrupole_coupling_mm_per_s": -19.81, "Vzz_1e21_V_per_m2": 45.2, "asymmetry": 0.12, "Vzz_axis": "along c (towards a neighbouring Sb)"}, "Sb2": {"isomer_shift_mm_per_s": 1.26, "quadrupole_coupling_mm_per_s": 3.94, "Vzz_1e21_V_per_m2": -8.99, "asymmetry": 0.02, "Vzz_axis": "at 44° to its shortest bond (to Ca)"}, "Sb3": {"isomer_shift_mm_per_s": 0.24, "quadrupole_coupling_mm_per_s": -14.59, "Vzz_1e21_V_per_m2": 33.3, "asymmetry": 0.27, "Vzz_axis": "towards a neighbouring Sb"}, "Sb4": {"isomer_shift_mm_per_s": 1.17, "quadrupole_coupling_mm_per_s": 3.19, "Vzz_1e21_V_per_m2": -7.27, "asymmetry": 0.26, "Vzz_axis": "towards a neighbouring Ca"}, "Sb5": {"isomer_shift_mm_per_s": 1.59, "quadrupole_coupling_mm_per_s": -5.02, "Vzz_1e21_V_per_m2": 11.5, "asymmetry": 0.34, "Vzz_axis": "at 86° to its shortest bond (to Ca)"}}, "mean_isomer_shift_mm_per_s": 1.1}, "ground_state": {"method": "r²SCAN+rVV10", "program": "dft", "energy_above_hull_meV_per_atom": 0, "magnetic_order": "none"}, "notes_on_the_results": {"notes": ["By Löwdin's projections, Sb1's valence shell holds 1.58 s and 3.96 p electrons, of which the p orbital along the axis of Vzz holds 0.97 electrons, and the two across it 1.50 each on average; Sb3's valence shell holds 1.63 s and 3.93 p electrons, of which the p orbital along the axis of Vzz holds 1.01 electrons, and the two across it 1.46 each on average; Sb5's valence shell holds 1.55 s and 4.29 p electrons, of which the p orbital along the axis of Vzz holds 1.40 electrons, and the two across it 1.44 each on average. These counts move charge from anions to cations, so they compare only between sites with like neighbours, and to about 0.03 electron. In our tests such counts followed large changes of a gradient, but not always those of about 10%. In a few test crystals an s electron was worth about −19 mm/s of shift, and a p electron +1.", "The remaining notes are on the crystal's structure and ground state.", "In r²SCAN+rVV10, a gap as narrow as this crystal's is often half the real one, or less."]}, "run_times": {"this_property": ["r²SCAN+rVV10 single point with electric field gradients (56 atoms, 36 k-points): 69 s on 16 vCPUs (Intel Xeon).", "r²SCAN+rVV10 single point (56 atoms, 36 k-points): 2.4 min on 16 vCPUs (Intel Xeon).", "Together these used 57 vCPU-minutes."]}}